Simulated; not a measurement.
{"formula": "VFeRhZn", "space_group": "F-43m", "property": "relaxed structure and formation energy", "method": {"name": "r²SCAN", "program": "dft", "known_error": "On magnetic metals in our tests, it missed measured formation enthalpies by 0.08 eV per atom and volumes by 2% on average. Its competing phases and elements may have used any of our builds. Put on one zero, their energies agreed within 0.13 meV per atom in nine of ten, but about one magnetic run in fifty ended in another state."}, "notes": ["A learned potential took the relaxation's first steps, and DFT finished it. No distortion of lower symmetry was looked for, except any that an order of spins or orbitals brings, so the crystal may be unstable against one.", "The hull is built from a list of measured and predicted phases of these elements, in the same method. Most of those were relaxed by a learned potential and then loosely by DFT, which in a few left the potential's cell as it was.", "In our tests the cohesive energies of 22 transition metals missed by 0.4 eV per atom on average, and a compound carries its elements' errors in proportion.", "The states at the Fermi level are averaged over about 0.1 eV.", "Our list of phases has no other structure of this formula, so none was compared.", "r²SCAN puts the magnetic metals Cr, Fe and Co too low in energy beside many of their compounds, so one that has been made can seem unstable, most of all where that element is among its competing phases. In our tests, the formation energies of CoSb, Co₂P, Zr₂Co, HfCo₂, FeGe, FeSi and Cr₃Si lay about 0.1 to 0.2 eV per atom above measured ones, but those of Pt's alloys with Cr or Fe (CrPt₃, FePt, FePt₃ and Fe₃Pt) lay about as far below.", "r²SCAN can give a metal moments that are too large, or that the real one lacks, and can choose the wrong order."], "caution": "Some of these results are doubtful; see the notes after them.", "structure": {"cell": {"a": 5.893}, "sites": [["V", "4a", 0, 0, 0], ["Fe", "4c", 0.25, 0.25, 0.25], ["Rh", "4d", 0.75, 0.75, 0.75], ["Zn", "4b", 0.5, 0.5, 0.5]], "relaxed_in": "r²SCAN", "before_relaxation": {"source": "a calculated one from the Open Quantum Materials Database", "space_group": "F-43m", "cell": {"a": 5.866}, "sites": [["V", "4a", 0, 0, 0], ["Fe", "4c", 0.25, 0.25, 0.25], ["Rh", "4d", 0.75, 0.75, 0.75], ["Zn", "4b", 0.5, 0.5, 0.5]]}}, "values": {"formation_energy_eV_per_atom": -0.226, "energy_above_hull_meV_per_atom": 116, "cohesive_energy_eV_per_atom": 4.29, "band_gap_eV": 0.0, "states_at_fermi_level_per_eV_per_atom": 0.52, "unenhanced_sommerfeld_coefficient_mJ_per_K2_per_mol_of_atoms": 1.22, "density_g_per_cm3": 8.93, "volume_Å3_per_atom": 12.79, "magnetic_order": "antiferromagnetic", "kind_of_order_is_decided_in_this_method": true, "net_moment_μB_per_formula_unit": 0.0, "dimensions_of_bonding": 3, "is_polar": false, "nearest_neighbours_Å": {"Fe–Zn": 2.55, "V–Fe": 2.55, "V–Rh": 2.55}, "neighbours": {"V": "4 Fe at 2.55 Å, 4 Rh at 2.55 Å and 6 Zn at 2.95 Å", "Fe": "4 Zn at 2.55 Å, 4 V at 2.55 Å and 6 Rh at 2.95 Å", "Rh": "4 V at 2.55 Å, 4 Zn at 2.55 Å and 6 Fe at 2.95 Å", "Zn": "4 Fe at 2.55 Å, 4 Rh at 2.55 Å and 6 V at 2.95 Å"}, "lowest_mixture_of_other_formulas": [{"formula": "VFe2", "space_group": "I4/mmm", "share_of_atoms": 0.375, "formation_energy_eV_per_atom": -0.127, "structure_is_by_analogy": true}, {"formula": "VRh3Zn2", "space_group": "Cmmm", "share_of_atoms": 0.348, "formation_energy_eV_per_atom": -0.531, "structure_is_by_analogy": true}, {"formula": "Rh2Zn5", "space_group": "Pbam", "share_of_atoms": 0.188, "formation_energy_eV_per_atom": -0.411, "structure_is_by_analogy": true}, {"formula": "V3Rh", "space_group": "Pm-3n", "share_of_atoms": 0.089, "formation_energy_eV_per_atom": -0.365, "structure_is_from": "the Materials Project"}], "energy_above_that_mixture_meV_per_atom": 116}, "notes_on_the_results": {"notes": ["The formation energy is relative to bcc V, ferromagnetic bcc Fe, fcc Rh and hcp Zn.", "In its magnetic order, a distortion strains the crystal by up to 1.2%, which is averaged out in the structure that is given."]}, "run_times": {"relaxation_and_ground_state": ["The learned potential PET-OMat, first guess at the structure, which DFT may not use (4 atoms): 13 s on 4 vCPUs (Intel Xeon).", "r²SCAN single point, 2 runs (4 atoms, spin-polarised): 9 s (6×6×6 k-mesh) and 11 s (8×8×8 k-mesh, light settings) on 4 vCPUs (AMD EPYC).", "r²SCAN relaxation (4 atoms, 9×9×9 k-mesh, spin-polarised, 6 steps): 19 s on 4 vCPUs (AMD EPYC).", "r²SCAN relaxation, 4 runs (spin-polarised): from 15 s (8 atoms, 392 k-points, 8 steps) to 31 s (16 atoms, 256 k-points, 6 steps) on 16 vCPUs (AMD EPYC), summing to 84 s.", "r²SCAN single point, 15 runs (light settings): from 4 s (4 atoms, 9×9×9 k-mesh) to 52 s (8 atoms, 256 k-points, spin-polarised) on 4 vCPUs (AMD EPYC), summing to 6.0 min.", "r²SCAN single point, 6 runs (spin-polarised): from 19 s (8 atoms, 2,048 k-points) to 45 s (16 atoms, 1,024 k-points) on 16 vCPUs (AMD EPYC), summing to 2.8 min.", "r²SCAN single point with band energies (16 atoms, 1,024 k-points, bands at 105 k-points, spin-polarised): 70 s on 16 vCPUs (AMD EPYC).", "Together these used 1.9 vCPU-hours."]}}